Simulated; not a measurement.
{"fragment": "CH3CH2CH2CH", "formula": "C4H8", "face": "ZrSi₂(021)", "about": "Part of a network of reactions for the thermal atomic layer deposition of ZrSi2 on itself. The slab was cut from the crystal at rev-vdW-DF2's lattice (a = 3.698, b = 14.789, c = 3.674 Å), and is 8.9 Å thick, with its lowest 56% of atoms held and Si outermost. In rev-vdW-DF2 it had the lowest surface energy, by only 2.8%, of 36 endings of 9 low-index faces that aren't polar, each in its smallest cell, at chemical potentials midway between those of the film's equilibria with its two neighbouring solids. In rev-vdW-DF2's tests of this slab with Cl, CO and an adatom, a finer k-mesh than the energies' moved an energy of adsorption by up to 0.02 eV (1.3%), a wider cell (where the site was the same) by 0.03 eV (2.3%), and more held layers by 0.10 eV (7.1%), where the percentages are of those energies' mean size. By rev-vdW-DF2's static energies this ending would take up more Si even at the film's Si-poor limit, so a lone fragment here binds to a face that would probably be partly covered.", "method": "Plane-wave PAW DFT. rev-vdW-DF2 made the structures and vibrations, from starts that learned potentials proposed, and r²SCAN+rVV10, optB88-vdW and RPBE are single points on those structures. optB88-vdW is close kin to rev-vdW-DF2, so their agreement shows little, and RPBE has no dispersion, so it binds large fragments too weakly. A star marks what is adsorbed. Each fragment is alone in its cell on a clean face, where a film that grows is crowded and rough. Energies are electronic, with no zero-point energy unless they say so. The slab is Zr18Si36, with its lowest 30 atoms held, in a cell of 0.92 nm² by 27.5 Å, with a dipole correction. Its k-mesh is 2×2 shifted for structures and 3×3 for energies, which are extrapolated from a Gaussian smearing of 0.2 eV. Each energy had a search for lower electronic states. rev-vdW-DF2's also tested for a magnet, and the other methods have spin only where it found one. Free molecules and solids were relaxed in rev-vdW-DF2 too, in cells and meshes of their own, and each method has one cutoff for them and the slab. Atoms count as bonded within 1.22 times the sum of their covalent radii plus 0.1 Å, and hollows of different stacking aren't told apart. Wavenumbers are with the slab held still, so by the reduced mass the stretch of a bond to one of its atoms is too low, by up to about half where that atom is much the lighter.", "search": "The learned potential PET-MAD relaxed 112 starts, which were made by docking it at random sites. It then tried 64 changes to the lowest. Another learned potential relaxed 144 more starts. DFT relaxed 5 of the proposed structures.", "known_errors": ["Against 9 binding energies of H, O and small molecules on Ru, Rh and Ir, derived from measurements, the mean absolute error was 0.33 eV (29% of the mean size) in rev-vdW-DF2, 0.49 (43%) in r²SCAN+rVV10, 0.33 (29%) in optB88-vdW and 0.29 (25%) in RPBE. In rev-vdW-DF2, all of them were too strong. RPBE's error is mostly that of NH₃ and two alkanes, which it binds too weakly or not at all. In rev-vdW-DF2, 7 differences between them of over 0.2 eV (0.61 on average) were 25% off, and 100% had the right sign. So rev-vdW-DF2 missed our pass mark (0.2 eV and 25%, with differences under 50% off and 85% right in sign). Trends between faces are barely tested. No measured case had a halogen, a precursor or a large ligand, or was on Mo or a compound.", "A random 75 early fragments were searched again, about three times as hard and from another seed. In rev-vdW-DF2 that found a state over 0.1 eV lower (3% of a mean formation energy) in 6 of them, by at most 0.8 eV. The larger ones among them had had about 50 to 65 starts on PET-MAD, where later ones have 112."], "first_starts_that_became_something_else_on_PET-MAD": {"CH3CH2CHCH2*": 4}, "formation_energy_eV": {"reaction": "4 CH4(g) → CH3CH2CH2CH* + 4 H2(g)", "rev-vdW-DF2": 2.28, "r²SCAN+rVV10": 2.57, "optB88-vdW": 2.22, "RPBE": 3.51, "range": "1.29 eV, 49% of their mean size (0.35 eV without RPBE)", "signs": "agree"}, "in_rev-vdW-DF2": {"bonded": "C to 1 Si and 1 Zr", "bonds_to_the_slab_Å": {"C1–Si(s)": [1.83], "C1–Zr(s)": [2.42]}, "own_bonds_Å": {"C1–C3": 1.52, "C3–C6": 1.54, "C6–C9": 1.53}, "bader_charge_e": -1.05, "bader_charges_e": {"C1": -1.09, "C3": 0.06, "C6": 0.06, "C9": 0.02}, "work_function_eV": {"clean": 4.95, "with_it": 4.62}, "d_band_centre_of_the_bonded_atoms_when_clean_eV": 1.3, "largest_move_of_a_slab_atom_Å": 0.14, "wavenumbers_cm-1": "33 59 75 112 170 246 258 345 437 534 675 755 831 857 968 1022 1038 1067 1168 1230 1250 1299 1319 1355 1413 1428 1440 1447 2890 2912 2921 2925 2934 2951 2989 3002", "poses_and_their_eV_above_it_on_the_structures_mesh": [["C to 1 Si and 1 Zr", 0.0], ["C to 1 Si and 2 Zr; H to 1 Zr (×2); C to 1 Zr", 0.05], ["C to 1 Si and 2 Zr; H to 1 Zr", 0.2]], "structure_Å": "C1 0.00 0.00 0.87; H2 0.50 0.93 1.19; C3 -0.71 -0.70 2.02; H4 -1.16 -1.65 1.68; H5 -1.56 -0.07 2.36; C6 0.19 -0.97 3.24; H7 0.63 -0.02 3.58; H8 -0.45 -1.34 4.06; C9 1.31 -1.98 2.97; H10 2.02 -1.60 2.23; H11 1.87 -2.21 3.89; H12 0.89 -2.93 2.58; Zr(s) -1.37 0.76 -0.97; Si(s) 0.94 -0.80 -0.48"}, "run_times": ["a search for a fragment's poses with the learned potential PET-MAD (66 atoms): 513 s on 16 vCPUs (Intel Xeon).", "relaxations with a learned potential, and not DFT (66 atoms): 26 s on one shared H100.", "rev-vdW-DF2 relaxation of a slab, 6 runs (54 to 66 atoms): 18 to 544 s each on 16 vCPUs (AMD EPYC, Intel Xeon).", "rev-vdW-DF2 single point on a slab, with a search for lower electronic states, 3 runs (54 to 66 atoms): 10 to 330 s each on 16 vCPUs (AMD EPYC, Intel Xeon).", "r²SCAN+rVV10 single point on a slab, with a search for lower electronic states, 2 runs (54 to 66 atoms): 70 to 227 s each on 16 vCPUs (AMD EPYC, Intel Xeon).", "optB88-vdW single point on a slab, with a search for lower electronic states, 2 runs (54 to 66 atoms): 56 to 75 s each on 16 vCPUs (Intel Xeon).", "RPBE single point on a slab, with a search for lower electronic states, 2 runs (54 to 66 atoms): 21 to 42 s each on 16 vCPUs (AMD EPYC, Intel Xeon).", "rev-vdW-DF2 force constants of an adsorbate by finite differences in the DFT code, 2 runs (66 atoms): 262 to 527 s each on 16 vCPUs (AMD EPYC, Intel Xeon)."]}